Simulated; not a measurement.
{"fragment": "MoBr", "formula": "MoBr", "covered_by": "B*, 26 in the cell, or 23.2 a nm²", "face": "Mo(110)", "about": "Part of a network of reactions for the thermal atomic layer deposition of Mo on itself. The slab was cut from the crystal at rev-vdW-DF2's lattice (a = 3.149 Å), and is 6.7 Å thick, with its lowest 50% of atoms held. In rev-vdW-DF2's tests of this slab with Cl, CO and an adatom, a finer k-mesh than the energies' moved an energy of adsorption by up to 0.03 eV (1.5%), a wider cell (where the site was the same) by 0.02 eV (0.8%), and more held layers by 0.02 eV (0.9%), where the percentages are of those energies' mean size. ", "method": "Plane-wave PAW DFT in our DFT code. rev-vdW-DF2 made the structures and vibrations, from starts that learned potentials proposed, and r²SCAN+rVV10, optB88-vdW and RPBE are single points on those structures. optB88-vdW is close kin to rev-vdW-DF2, so their agreement shows little. RPBE has no dispersion, so it binds large fragments too weakly, to the slab and to each other. A star marks what is adsorbed. Energies are electronic, with no zero-point energy unless they say so. PET-MAD ran with D3 dispersion. The slab is Mo64, with its lowest 32 atoms held, in a cell of 1.12 nm² by 25 Å, with a dipole correction. Its k-mesh is 2×2 shifted for structures and 3×3 for energies, which are extrapolated from a Gaussian smearing of 0.2 eV. Each energy had a search for lower electronic states. rev-vdW-DF2's also tested for a magnet, and the other methods have spin only where it found one. In a bond or a structure the slab's atoms are marked (s) and the layer's (l), and z is from the slab's highest atom under the layer alone. Atoms count as bonded within 1.22 times the sum of their covalent radii plus 0.1 Å, and hollows of different stacking aren't told apart. Wavenumbers are with the slab held still, so by the reduced mass the stretch of a bond to one of its atoms is too low, by up to about half where that atom is much the lighter. The layer is held still too, so the stretch of a heavy atom's bond to one of its light atoms can be several times too low. The layer serves as the surface. Its atoms stay near their places in the lowest arrangement found in which all touch the slab, and none of the slab's moves by over about 1.8 Å. Each energy is taken against that layer alone. Whatever the equation names is added to the whole layer. Whether such a layer would form, or last at a process's temperature, isn't tested here.", "the_layer_alone_in_rev-vdW-DF2": {"copies_by_their_bonds": {"B to 3 Mo": 22, "B to 4 Mo": 4}, "contacts_of_bonding_length_between_copies": {"B–B": 40}}, "known_errors": ["Against 9 binding energies of H, O and small molecules on Ru, Rh and Ir, derived from measurements, the mean absolute error was 0.33 eV (29% of the mean size) in rev-vdW-DF2, 0.49 (43%) in r²SCAN+rVV10, 0.33 (29%) in optB88-vdW and 0.29 (25%) in RPBE. In rev-vdW-DF2, all of them were too strong. RPBE's error is mostly that of NH₃ and two alkanes, which it binds too weakly or not at all. In rev-vdW-DF2, 7 differences between them of over 0.2 eV (0.61 on average) were 25% off, and 100% had the right sign. So rev-vdW-DF2 missed our pass mark (0.2 eV and 25%, with differences under 50% off and 85% right in sign). Trends between faces are barely tested. No measured case had a halogen, a precursor or a large ligand, or was on Mo or a compound.", "In all 26 whole reactions that were checked against tabulated enthalpies (of metal halides, carbonyls and RuO₄), all four methods put the way from the gaseous precursor to the film too far uphill, by a mean 1.6 to 1.9 eV a molecule (47% to 57% of the mean size). Their spread doesn't show this error, and how it's shared among the steps is unknown.", "That check is of clean faces. Among spectators only two values were checked, water's binding among O on Ru and CO's barrier to burning among O on Rh (with 0.44 of a layer, against the measured 0.5), and the mean absolute error was 0.18 eV (20% of the mean size) in rev-vdW-DF2, 0.33 (37%) in r²SCAN+rVV10, 0.18 (21%) in optB88-vdW and 0.27 (30%) in RPBE. These are too few for a pass.", "A lower arrangement may exist. A fragment that is no step's reactant has seldom had such a start.", "Of 161 random states and tops on covered faces, a search twice as long from another seed found one lower by over 0.1 eV for 29 (18%), by 1.12 eV at most, and only a higher one for 25. It found one for 1 of the 2 that had none.", "In 14 random cases with no spin in the narrower cells, VASP's r²SCAN+rVV10 gave the saddles' heights over their two ends within 0.008 eV of this program's on average (1.0% of their mean size), and 0.04 eV at worst."], "search": "The learned potential PET-MAD relaxed 40 starts, and then 16 changes to the lowest. Another learned potential relaxed the lowest again, with more starts. DFT relaxed 3 of the proposed structures.", "reaction": "Mo(solid) + HBr(g) → MoBr* + 0.5 H2(g)", "its_energy_eV": {"covered": {"rev-vdW-DF2": -3.07, "r²SCAN+rVV10": -3.32, "optB88-vdW": -3.06, "RPBE": -3.07, "range": "0.26 eV, 8% of their mean size (0.26 eV without RPBE)", "signs": "agree"}}, "in_rev-vdW-DF2": {"bonded": "Mo to 6 B and 1 Mo", "bonds_to_the_slab_Å": {"Mo1–B(l)": [2.19, 2.19, 2.2, 2.2, 2.2, 2.2], "Mo1–Mo(s)": [3.02]}, "own_bonds_Å": {"Mo1–Br2": 2.4}, "bader_charge_e": 0.67, "bader_charges_e": {"Mo1": 1.09, "Br2": -0.43}, "work_function_eV": {"the_layer_alone": 5.95, "with_it": 5.7}, "wavenumbers_cm-1": "26 28 166 220 220 356", "structure_Å": "Mo1 0.00 0.00 2.83; Br2 0.01 0.01 5.22; Mo(s) 0.00 0.00 -0.19; B(l) 1.64 0.76 1.58; B(l) 0.17 1.80 1.58; B(l) -0.18 -1.80 1.58; B(l) -1.64 -0.77 1.58; B(l) 1.34 -0.95 1.36; B(l) -1.34 0.94 1.36"}, "notes": ["So that value says nothing of the layer's effect, and isn't given."], "run_times": ["a search for a fragment's layers with the learned potential PET-MAD (90 atoms): 1,291 s on 16 vCPUs (AMD EPYC).", "anneals by molecular dynamics, and relaxations with a learned potential, and not DFT (90 atoms): 108 s on one shared H100.", "relaxations with a learned potential, and not DFT, 2 runs (90 to 92 atoms): 1 to 10 s each on one shared H100.", "rev-vdW-DF2 relaxation of a slab in our DFT code, 7 runs (90 to 92 atoms): 45 to 139 s each on 16 vCPUs (AMD EPYC).", "rev-vdW-DF2 single point on a slab in our DFT code, with a search for lower electronic states, 4 runs (90 to 92 atoms): 34 to 449 s each on 16 vCPUs (AMD EPYC, Intel Xeon).", "a search for a fragment's poses with the learned potential PET-MAD (92 atoms): 235 s on 16 vCPUs (Intel Xeon).", "r²SCAN+rVV10 single point on a slab in our DFT code, with a search for lower electronic states, 2 runs (90 to 92 atoms): 268 to 538 s each on 16 vCPUs (Intel Xeon).", "optB88-vdW single point on a slab in our DFT code, with a search for lower electronic states, 2 runs (90 to 92 atoms): 65 to 79 s each on 16 vCPUs (AMD EPYC, Intel Xeon).", "RPBE single point on a slab in our DFT code, with a search for lower electronic states, 2 runs (90 to 92 atoms): 78 to 146 s each on 16 vCPUs (Intel Xeon).", "rev-vdW-DF2 force constants of an adsorbate by finite differences in our DFT code (92 atoms): 208 s on 16 vCPUs (AMD EPYC)."]}